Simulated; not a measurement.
{"formula": "Ba2SrUO6", "space_group": "R-3", "property": "elastic stiffness", "method": {"name": "r²SCAN, from the stresses under small strains with the atoms relaxed, at 0 K", "program": "dft", "known_error": "In our tests of r²SCAN on semiconductors and insulators without moments, the bulk modulus was typically 6% from the measured one (167 crystals), and the shear modulus 4%, mostly too high (57)."}, "notes": ["The values leave out spin–orbit coupling.", "The remaining notes are on the crystal's structure and ground state.", "A real form can lie above another if it is made at high pressure or temperature. DFT can also misrank two forms, as r²SCAN puts rutile above anatase, and hcp Co above bcc.", "Where empty 5f levels set the gap, that in r²SCAN can be far narrower than a hybrid functional's, and we haven't tested it against measurement.", "With spin–orbit coupling a gap in r²SCAN is usually too narrow, so it needn't be nearer the real one than the gap without."], "caution": "Some of these results are doubtful; see the notes after them.", "structure": {"cell": {"a": 6.331, "c": 15.067}, "sites": [["Ba", "6c", 0, 0, 0.2539], ["Sr", "3a", 0, 0, 0], ["U", "3b", 0, 0, 0.5], ["O", "18f", 0.0352, 0.4366, 0.246]], "relaxed_in": "r²SCAN", "starting_structure": "a calculated one from the Materials Project"}, "values": {"bulk_modulus_GPa": null, "shear_modulus_GPa": null, "young_modulus_GPa": null, "poisson_ratio": null, "elastically_stable": null, "elastic_constants_GPa": null, "density_g_per_cm3": 6.63}, "ground_state": {"method": "r²SCAN", "program": "dft", "energy_above_hull_meV_per_atom": 7, "magnetic_order": "none"}, "notes_on_the_results": {"notes": ["A strain of about 1% moves atoms by up to 0.35 Å, too far for the stresses to be taken as linear in it, so there are no reliable elastic constants. The crystal is very soft along that motion, or unstable. Atoms of the site O move furthest, one of them roughly along [011], under the strain ε₁ = −1% (x along a and y in the plane of a and b).", "A linear fit to the stresses all the same gives, in GPa, C₁₁ = 110, C₁₂ = 111, C₁₃ = 69.6, C₃₃ = 122, C₄₄ = 15.3, C₁₄ = −3.7, C₁₅ = 22.4 (atoms relaxed under strains of about 1%, x along a and y in the plane of a and b). By those the crystal would be mechanically unstable, but such a fit can't show that it is. These numbers may be far off, and don't count as results.", "The remaining notes are on the crystal's structure and ground state.", "The crystal lies 7 meV per atom above another structure of this formula, one from the Materials Project in space group P2_1/c."]}, "run_times": {"this_property": ["r²SCAN relaxation in a fixed cell for the elastic constants (10 atoms, 5×5×5 k-mesh, 17 steps): 85 s on 16 vCPUs (Intel Xeon).", "r²SCAN relaxation in a fixed cell for the elastic constants, 3 runs (10 atoms, 5×5×5 k-mesh): from 2.7 min to 3.4 min (both of those: 12 steps) on 4 vCPUs (Intel Xeon 6975P-C), summing to 9.1 min.", "Together these used 59 vCPU-minutes."]}}